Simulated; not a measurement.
{"formula": "K3H2Br3", "space_group": "C2/m", "property": "relaxed structure and formation energy", "method": {"name": "r²SCAN+rVV10", "program": "dft"}, "notes": ["The hull is built from a list of measured and predicted phases of these elements, in the same method. Most of those were relaxed by a learned potential and then loosely by DFT, which in a few left the potential's cell as it was.", "The formation energy leaves out zero-point energy, which matters with so much hydrogen.", "A label such as K1 counts that element's sites, in the structure's order.", "The formation energy is relative to bcc K, H₂ molecules and solid Br₂.", "The gap in r²SCAN+rVV10 is typically 20 to 30% too narrow, by our tests."], "values": {"formation_energy_eV_per_atom": -1.445, "energy_above_hull_meV_per_atom": 40, "cohesive_energy_eV_per_atom": 2.93, "band_gap_eV": 5.34, "gap_is_direct": false, "least_direct_gap_eV": 5.37, "density_g_per_cm3": 2.41, "volume_Å3_per_atom": 30.88, "magnetic_order": "none", "dimensions_of_bonding": 3, "is_polar": false, "nearest_neighbours_Å": {"H–H": 0.75, "K–H": 2.83, "H–Br": 2.93, "K–Br": 3.23}, "neighbours": {"K1": "6 Br (2 at 3.24, 2 at 3.26 and 2 at 3.28 Å) [KBr₆ octahedron]", "K2": "2 H at 2.83 and 2.96 Å and 5 Br at 3.23 to 3.28 Å", "H": "1 H at 0.75 Å and 2 K at 2.83 and 2.96 Å", "Br1": "6 K (2 at 3.24, 2 at 3.25 and 2 at 3.26 Å)", "Br2": "1 H at 2.93 Å and 5 K (1 at 3.23, 2 at 3.24 and 2 at 3.28 Å)"}, "lowest_mixture_of_other_formulas": [{"formula": "KBr", "space_group": "Fm-3m", "share_of_atoms": 0.75, "formation_energy_eV_per_atom": -1.979, "structure_is_from": "the Materials Project"}, {"formula": "H2", "space_group": "I4/mmm", "share_of_atoms": 0.25, "formation_energy_eV_per_atom": -0.004, "structure_is_from": "the Materials Project"}], "energy_above_that_mixture_meV_per_atom": 40}, "structure": {"cell": {"a": 6.512, "b": 6.486, "c": 11.949, "beta": 101.75}, "sites": [["K", "2a", 0, 0, 0], ["K", "4i", 0.3943, 0, 0.7222], ["H", "4i", 0.4461, 0, 0.4815], ["Br", "2b", 0, 0.5, 0], ["Br", "4i", 0.1034, 0, 0.2806]], "relaxed_in": "r²SCAN+rVV10", "before_relaxation": {"source": "a calculated one from the Alexandria database", "space_group": "P-1", "cell": {"a": 4.664, "b": 4.669, "c": 12.226, "alpha": 79.78, "beta": 82.07, "gamma": 89.85}, "sites": [["K", "1a", 0, 0, 0], ["K", "2i", 0.4036, 0.3728, 0.2771], ["H", "2i", 0.4436, 0.45, 0.5196], ["Br", "1e", 0.5, 0.5, 0], ["Br", "2i", 0.0946, 0.1258, 0.7189]]}}, "notes_on_the_results": {"notes": ["DFT reaches this structure both by itself and after a learned potential has taken the relaxation's first steps. No distortion of lower symmetry was looked for, except any that an order of spins or orbitals brings, so the crystal may be unstable against one.", "The crystal's relaxation began in space group P-1 with 8 atoms in the primitive cell, and ended within 0.03 Å of the higher symmetry of space group C2/m.", "Another structure of this formula, one from Alexandria in space group P-1, is level with the crystal, and has nearly the same volume.", "No moments survive from a start with parallel spins.", "The band gap is indirect, from the zone-boundary point k = (0, 0, 0.5) to Γ. At their nearest, the two edges' k-points lie 0.27 Å⁻¹ apart. The least direct gap lies at Γ. Here k is in the reciprocal axes of the conventional cell."], "on_the_method": {"known_error": "On compounds with a large volume per atom in our tests, it missed measured formation enthalpies by 0.06 eV per atom and volumes by 1.7% on average. Its competing phases and elements may have used any of our builds. Put on one zero, their energies agreed within 0.13 meV per atom in nine of ten, but about one magnetic run in fifty ended in another state."}}, "run_times": {"relaxation_and_ground_state": ["The learned potential PET-MAD, first guess at the structure, which DFT may not use (8 atoms): 9 s on 4 vCPUs (AMD EPYC).", "r²SCAN+rVV10 single point (8 atoms, 40 k-points, spin-polarised): 12 s on 4 vCPUs (Intel Xeon).", "r²SCAN+rVV10 single point (8 atoms, 50 k-points, spin-polarised): 8 s on 16 vCPUs (Intel Xeon).", "r²SCAN+rVV10 relaxation, 5 runs (8 atoms): from 6 s (40 k-points, 9 steps) to 9 s (32 k-points, 6 steps) on 16 vCPUs, summing to 35 s.", "r²SCAN+rVV10 single point with band energies (8 atoms, 50 k-points, bands at 179 k-points): 7 s on 16 vCPUs (Intel Xeon).", "r²SCAN+rVV10 single point with band energies (8 atoms, 50 k-points, bands at 29 k-points): 15 s on 4 vCPUs (Intel Xeon).", "Together these used 16 vCPU-minutes."]}}